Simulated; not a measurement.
{"formula": "Mg2NiTa2O8", "space_group": "C2/c", "property": "surface energy and band edges", "of": {"face": "(1 1 0)", "termination": "O, with O at 0.61 Å beneath it as cut"}, "method": {"name": "r²SCAN+U (U = 2.4 eV on Ni) on a slab, with HSE06 for the band edges that are marked so", "program": "dft", "known_error": "Magnets with a gap are untested, and on ten faces of other crystals ionisation energies were on average 0.8 eV too low in r²SCAN and 0.4 eV off in HSE06, and up to 1.7 and 1.1 too low. No slab in those tests had a U."}, "notes": ["The slab was started in the crystal's magnetic order, and no other was tried at the face.", "The band edges are the crystal's own, and leave out the face's states in the gap.", "The moments are sizes, for each element's outermost atoms, however deep those lie. Each is within a sphere whose radius is about 0.4 of its atom's shortest bond, so a change in that bond at the face changes the value by that alone.", "The cut isn't flat, but goes round some atoms.", "The cut breaks 11.9 Mg–O (1.97 to 2.01 Å) and 7.9 Ni–O (2.08 Å) bonds per nm², for the two new faces together.", "With a U, the d or f electrons at a face may have several states, and no other was sought.", "The slab is bare and stoichiometric. A learned potential (PET-OMat) chose its cut and starting positions, from which r²SCAN+U relaxed it, with its middle held. A reconstruction may have been missed.", "The values leave out spin–orbit coupling.", "The remaining notes are on the crystal's structure and ground state.", "In our tests on oxides of divalent Mn or Ni, the gap in r²SCAN with a U was mostly too narrow, by up to 1.8 eV.", "r²SCAN+U can choose the wrong magnetic order, or give one to a crystal that really has none."], "caution": "The crystal's structure or ground state is in some doubt; see the notes after the results.", "structure": {"cell": {"a": 18.773, "b": 5.912, "c": 5.131, "beta": 89.84}, "sites": [["Mg", "8f", 0.228, 0.1425, 0.2459], ["Ni", "4e", 0, 0.1424, 0.25], ["Ta", "8f", 0.1144, 0.3335, 0.7451], ["O", "8f", 0.0582, 0.1216, 0.5859], ["O", "8f", 0.0694, 0.3875, 0.0832], ["O", "8f", 0.1858, 0.3974, 0.4563], ["O", "8f", 0.1906, 0.1453, 0.8827]], "relaxed_in": "r²SCAN+U (U = 2.4 eV on Ni)", "starting_structure": "a calculated one from the Materials Project", "slab": {"atoms": 78, "thickness_A": 16.9, "surface_cell": {"a": 5.13, "b": 9.84, "gamma": 89.9}}}, "values": {"surface_energy_J_per_m2": 1.5, "ionisation_energy_eV": 7.13, "electron_affinity_eV": 3.29, "ionisation_energy_hse06_eV": 7.8, "electron_affinity_hse06_eV": 2.88, "gap_at_face_eV": 3.17, "filled_surface_states_above_valence_top_eV": 0.19, "empty_surface_states_below_conduction_bottom_eV": 0.47, "tensile_surface_stress_averaged_over_directions_N_per_m": 0.3, "outer_atoms_move_out_from_slab_middle_A": {"O": 0.03}, "moment_within_spheres_of_topmost_atoms_μB": {"Ni": 1.64}, "their_moment_within_spheres_in_the_crystal_μB": {"Ni": 1.72}}, "ground_state": {"method": "r²SCAN+U", "program": "dft", "energy_above_hull_meV_per_atom": 28, "magnetic_order": "ferromagnetic", "kind_of_order_is_decided_in_this_method": false}, "notes_on_the_results": {"notes": ["The remaining notes are on the crystal's structure and ground state.", "The magnetic order is undecided, since the lowest states are too close to rank with confidence."]}, "run_times": {"this_property": ["The learned potential PET-OMat, first guess at the structure, which DFT may not use (26 atoms): 11 s on 4 vCPUs (AMD EPYC).", "The learned potential PET-OMat, screening and relaxations of candidate slabs, 4 runs: from 1.9 min (at most 96 atoms, 1 face) to 7.9 min (at most 200 atoms, 6 faces) on 16 vCPUs (AMD EPYC), summing to 17 min.", "r²SCAN+U relaxation in a fixed cell, 3 runs (52 atoms, spin-polarised, cell with vacuum): from 39 s (12 k-points, 5 steps) to 55 s (12 k-points, 6 steps) on 16 vCPUs, summing to 2.4 min.", "r²SCAN+U single point, 4 runs (spin-polarised): from 11 s (26 atoms, 48 k-points) to 35 s (52 atoms, 12 k-points, cell with vacuum) on 16 vCPUs (AMD EPYC), summing to 1.8 min.", "r²SCAN+U single point (26 atoms, 60 k-points, spin-polarised): 40 s on 4 vCPUs (Intel Xeon 6975P-C).", "r²SCAN+U relaxation in a fixed cell, 7 runs (spin-polarised, cell with vacuum): from 56 s (52 atoms, 8 k-points, 7 steps) to 2.8 min (78 atoms, 8 k-points, 6 steps) on 16 vCPUs (Intel Xeon), summing to 12 min.", "r²SCAN+U single point, 13 runs (spin-polarised): from 28 s (52 atoms, 9 k-points, cell with vacuum) to 2.5 min (78 atoms, 12 k-points, cell with vacuum) on 16 vCPUs (Intel Xeon), summing to 17 min.", "r²SCAN+U single point with band energies, 5 runs (78 atoms, spin-polarised, cell with vacuum): from 2.9 min (12 k-points, bands at 22 k-points) to 4.5 min (16 k-points, bands at 38 k-points) on 16 vCPUs (Intel Xeon), summing to 19 min.", "r²SCAN+U single point with band energies, 2 runs (26 atoms, bands at 1 k-point, spin-polarised): 27 s (24 k-points) and 29 s (25 k-points) on 4 vCPUs (Intel Xeon).", "HSE06 single point with band energies (26 atoms, 25 k-points, bands at 3 k-points, spin-polarised): 66 s on 16 vCPUs (Intel Xeon).", "HSE06 single point, 5 runs (52 atoms, spin-polarised, cell with vacuum): from 4.5 min (9 k-points) to 9.8 min (6 k-points) on 16 vCPUs (Intel Xeon), summing to 32 min.", "Together these used 27 vCPU-hours.", "These runs were for 5 cuts of its faces together."]}}